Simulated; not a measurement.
{"formula": "Cs4MnS4", "space_group": "P4_2/nmc", "property": "refractive index and optical absorption", "method": {"name": "r²SCAN+rVV10 by independent particles, moved to HSE06's gap, without excitons, local fields, phonons or spin–orbit coupling", "program": "dft", "known_error": "We have no test on magnets, and in our tests on 54 other crystals with direct gaps over 1.2 eV, it missed the refractive index measured below the gap by 3% on average."}, "notes": ["HSE06 can hold up moments and open a false gap in a compound that is really a metal, as many with one d electron or a mixed valence are.", "The onsets share the error of HSE06's gap. In our tests on 44 magnetic insulators of 3d metals, HSE06 missed the measured gap, mostly an edge of absorption, by 0.7 eV on average, and was usually too wide.", "The remaining notes are on the crystal's structure and ground state.", "r²SCAN+rVV10 can choose the wrong magnetic order, or give one to a crystal that really has none."], "caution": "Some of these results are doubtful; see the notes after them.", "values": {"refractive_index_at_long_wavelengths": 2.13, "electronic_permittivity": 4.55, "refractive_index_at_589_nm": 2.19, "refractive_index_at_589_nm_by_polarisation": {"across c": 2.08, "along c": 2.4}, "birefringence_at_long_wavelengths": 0.154, "birefringence_at_589_nm": 0.55, "abbe_number": null, "onset_of_direct_absorption_at_1_per_μm_eV": 1.08, "onset_above_band_gap_eV": 0.13, "onset_of_direct_absorption_at_10_per_μm_eV": 1.94, "direct_absorption_at_589_nm_per_μm": 12, "efficiency_of_an_ideal_solar_cell_0.5_μm_thick_by_direct_absorption_percent": 23.2}, "structure": {"origin_choice": 2, "cell": {"a": 9.512, "c": 7.028}, "sites": [["Cs", "8g", 0.25, 0.0311, 0.6026], ["Mn", "2a", 0.75, 0.25, 0.75], ["S", "8g", 0.25, 0.5525, 0.0877]], "relaxed_in": "r²SCAN+rVV10", "starting_structure": "a calculated one from the Alexandria database"}, "ground_state": {"method": "r²SCAN+rVV10", "program": "dft", "energy_above_hull_meV_per_atom": 56, "magnetic_order": "ferromagnetic", "kind_of_order_is_decided_in_this_method": false}, "notes_on_the_results": {"notes": ["Every transition is moved up by 0.75 eV, which makes the least direct gap 0.95 eV, as in HSE06. That is also its band gap.", "The transition across r²SCAN+rVV10's least direct gap, at M, is forbidden or nearly so: its Kane energy 2|p|²/m is under 0.01 eV. The first transition at that point whose mean Kane energy is 1 eV or more lies 2.72 eV higher.", "Some polarisation reaches 1 per μm at 1.02 eV, and at 1.41 eV all of them do, a spread of 0.39 eV. By axis, it is first reached at 1.05 eV across c and 1.41 eV along c.", "Up to 8 eV, the mean ε₂, smoothed by 0.1 eV, has 6 peaks, of which the lowest in energy and the most prominent are 1.0 at 1.4 eV, 2.0 at 2.1 eV, 4.3 at 3.7 eV and 4.0 at 4.8 eV.", "Light of 589 nm lies above the direct gap, so the index there is the real part of a complex one, which we haven't tested and which can change fast with the wavelength. The mean index doesn't rise from 656 nm to 486, where it is 2.61 and 1.88, so it has no Abbe number.", "Sunlight (AM1.5G) offers 50.8 mA/cm² above the band gap of 0.95 eV, of which a film 500 nm thick on a mirror, with no reflection at its front, absorbs 38.2. With only the radiative loss of a perfect absorber with that gap, a film's efficiency would be 23.2%. That is as uncertain as the absorption near the edge.", "The shift exceeds the gap that it corrects, so the strength of the absorption near the edge is uncertain. Where that absorption is strong, the index is uncertain too, even at long wavelengths. In a magnet one shift for all transitions is crude, and those within an ion's own shell, which colour many such crystals, are missing. Its magnetic order, with its orbitals, has less symmetry than the given structure, and so adds to any difference between polarisations. Domains, or warmth, would average that part out.", "The order of its spins splits polarisations that the given structure makes alike, so the spread of the onsets is unsure, and the birefringence may owe something to that order.", "The remaining notes are on the crystal's structure and ground state.", "The magnetic order is undecided, since the lowest states are too close to rank with confidence.", "The gap depends on the order: in r²SCAN+rVV10 and on the same k-points, another state, with opposed spins and no net moment, has a gap that is 0.10 eV wider.", "A distortion to a lower symmetry strains the crystal by up to 1.1% and shifts atoms by up to 0.09 Å, which is averaged out in the structure that is given.", "Calculated moments can open a gap as narrow as this crystal's in one that is really a metal, as r²SCAN's do in TaSe₂, though a real gap may also be wider."]}, "run_times": {"this_property": ["HSE06 single point with band energies, 3 runs (18 atoms, 3×3×3 k-mesh, bands at 5 k-points, spin-polarised): 37 to 53 s each on 32 vCPUs, summing to 2.3 min.", "PBEsol+U single point, 4 runs (18 atoms, 4 k-points, spin-polarised): 7 to 17 s each on 4 vCPUs, summing to 51 s.", "PBEsol+U search for the lowest filling of the orbitals (18 atoms, 4 k-points, spin-polarised, light settings): 18 s on 4 vCPUs (Intel Xeon).", "r²SCAN+rVV10 single point with independent-particle optics (18 atoms, 64 k-points, 196 bands, k·p interpolation between the k-points, spin-polarised): 94 s on 16 vCPUs (Intel Xeon).", "r²SCAN+rVV10 single point with independent-particle optics (18 atoms, 64 k-points, 1 k-point for the optics, 35 empty bands, spin-polarised): 58 s on 16 vCPUs (Intel Xeon).", "Together these used 2.0 vCPU-hours."]}}